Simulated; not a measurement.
{"what": "One Ar atom of 50 eV hits bare Cu(111), at 75° from the normal, as an ion from a plasma would", "aimed_at": "point 1 of an evenly scattered sequence, travelling at 198° from the x axis", "series": "Other records change one of the energy, the projectile, the angle, the aim and the surface.", "method": "Born–Oppenheimer dynamics on r²SCAN forces from plane-wave PAW DFT in VASP, at a cutoff of 400 eV, with the PAW files Cu and Ar_GW, the Γ point, Gaussian smearing of 0.2 eV and no dipole correction. Our script moved the atoms by velocity Verlet, with a varying time step. The slab was relaxed in r²SCAN, to forces of 0.03 eV/Å, and starts at rest, with no thermal or zero-point motion. The Ar arrives as a neutral atom with 50 eV far from the surface, and stands for an ion that has been neutralised on its way in. The atoms at the slab's back are on weak springs, with friction and a mass of at least 16 daltons, so that they take up the shock as a deep solid would. Atoms over 5.2 Å to the side of the first contact have a weaker friction, which takes up what would have spread sideways, unless the projectile has touched them or they're off their sites. Spin-polarised states are tried as atoms come loose, but only for H and for those with two or more unpaired electrons when free, and not always for fast ones, which can be taken out from 1 Å beyond a bond's length. If a trial's state is lower, and the atom or group that gains the moment is loose, that gets the difference back as motion, having been pulled back by too high a state. Otherwise the difference is lost. Whatever comes clear of the slab is taken out of the cell, and its energy is corrected for the rest of its way by calculating it and the slab apart. The run ends 60 fs after the last atom had 1 eV or was on its way out, or at a limit of time or steps. It goes on for up to 510 fs after the hardest collision while a halogen, or a projectile heavier than He, is driven in and most of the energy is potential, since it may then rebound. If a bond has changed, an atom other than H is over 2 Å from its place, or the slab has gained or lost an atom, it's then relaxed with its back held, which is a sudden quench.", "surface": "The slab was cut from the bulk crystal, with 5 atomic layers. The lowest 2 are held at the bulk's places. For this impact it was repeated sideways, to 2.58 times the area. The cell is Cu₁₅₅, over 170 Å², and 8.2 Å thick. Here only 31 atoms count as its back, and the rest are free.", "known_errors": "This is one trajectory, and no yield or mean. The first collision changes smoothly with the aim and the energy, but what leaves and what damage stays can change wholly with a shift of a few tenths of an Å, as a real surface's vibrations would bring. The surface is undamaged, where one under a plasma is soon disordered. The electrons stay in their ground state, so an ion's neutralisation energy and any heating of the electrons are left out. The usual cells' sizes and frictions were tested with the learned potential NEP89 and a ZBL repulsion, on 780 impacts of Ar at 25 to 75 eV on 13 surfaces, against cells of about 800 to 1,500 atoms, which for the amorphous ones were wider but no deeper. The projectile's fate was the same in 97%, and the energy that it kept differed by a mean 0.4% of the impact's. Where either cell lost an atom off its top, both lost as many in about 70%. The counts of broken bonds differed by 28% of their mean. In r²SCAN this method passed our check against measured scattering and trapping of noble gases on Pt and W, which doesn't test damage or sputtering. For Xe of 4 to 14 eV on Pt(111), the 89 of 96 trajectories that left at the measured angles lost a mean 47% of their energy, against 53% measured at 800 K (Rettner, Barker and Bethune, Phys. Rev. Lett. 67, 2183 (1991), read off a later replot). Their mean error was 11% of the loss, and 34% of its larger changes, of which 94% had the right sign. That met the mark that we had set beforehand. Of He atoms of 8, 15 and 25 eV on W(100), in a narrower cell of 64 atoms with the c(2×2) reconstruction, 0 of 32, 4 of 32, 9 of 32 weren't reflected, which a thin slab and a short run overstate, against 1%, 6%, 20% measured (van Gorkum and Kornelsen, Radiat. Eff. 52, 25 (1980)). That met the mark that we had set beforehand.", "depths": "Depths count down from the host's top, which is the highest atom of its own elements in the slab at rest, outside any loose molecule, and are negative above that. Bonds are judged by distance.", "first_atoms_near_the_line_of_flight_in_r²SCAN": [{"atom": "Cu", "depth_Å": 0.0, "off_the_line_by_Å": 1.76, "bonded_to": "9 Cu", "its_shortest_bond_Å": 2.51, "Bader_charge_e": -0.03}, {"atom": "Cu", "depth_Å": 0.0, "off_the_line_by_Å": 1.16, "bonded_to": "9 Cu", "its_shortest_bond_Å": 2.51, "Bader_charge_e": -0.03}, {"atom": "Cu", "depth_Å": 0.0, "off_the_line_by_Å": 1.67, "bonded_to": "9 Cu", "its_shortest_bond_Å": 2.51, "Bader_charge_e": -0.03}, {"atom": "Cu", "depth_Å": 0.0, "off_the_line_by_Å": 0.99, "bonded_to": "9 Cu", "its_shortest_bond_Å": 2.51, "Bader_charge_e": -0.03}], "outcome_in_r²SCAN": "The Ar is reflected, and keeps 48.18 eV (96.4% of its energy). Nothing else leaves within 208 fs. No bond is left broken or new.", "the_trajectory_in_r²SCAN": {"fs": 208, "steps": 186, "the_projectile's_greatest_depth_Å": -1.67, "its_closest_approaches_Å": {"Cu": 1.75}, "what_came_clear": [{"what": "Ar", "through": "the top", "clear_after_fs": 146, "kinetic_energy_far_away_eV": 48.18, "degrees_from_the_normal": 76, "turned_by_degrees": 29, "cost_of_the_rest_of_its_way_when_taken_out_eV": 0.02}], "greatest_kinetic_energy_of_one_of_the_slab's_atoms_eV": {"Cu": {"in_the_trajectory": 0.98, "from_a_head-on_collision_of_two_free_atoms": 47.4}}, "where_the_energy_is_at_the_end_eV": {"the_motion_of_all_that_left": 48.18, "the_motion_of_all_that_stayed": 0.6, "potential_energy": 0.61, "taken_up_by_friction": 0.43, "lost_by_the_total's_error": 0.17}, "some_steps": {"columns": ["fs", "the projectile's depth, Å", "its kinetic energy, eV", "its nearest atom, Å", "the slab's kinetic energy, eV", "the potential energy, eV"], "rows": [[0.8, -3.84, 50.03, "Cu 4.02", 0.0, -0.03], [5.0, -3.68, 50.0, "Cu 3.75", 0.0, -0.03], [9.2, -3.51, 49.97, "Cu 3.58", 0.0, -0.03], [13.4, -3.34, 49.93, "Cu 3.52", 0.0, -0.02], [17.6, -3.17, 49.88, "Cu 3.41", 0.0, 0.0], [21.8, -3.0, 49.81, "Cu 3.24", 0.0, 0.03], [26.0, -2.84, 49.75, "Cu 3.09", 0.0, 0.08], [30.1, -2.67, 49.67, "Cu 2.86", 0.0, 0.16], [59.8, -1.74, 47.48, "Cu 2.15", 0.26, 2.07], [67.6, -1.67, 45.26, "Cu 1.75", 0.67, 3.9], [85.8, -2.01, 47.14, "Cu 2.24", 1.08, 1.61], [115.8, -3.0, 48.16, "Cu 3.07", 0.59, 1.02], [145.6, -4.08, 48.21, "Cu 4.38", 0.62, 0.79], [189.8, null, null, null, 0.66, 0.62]]}}, "the_hardest_collision": {"about": "The step with the greatest force on the projectile, before anything had left. Its potential energy counts from the slab at rest and the projectile far away, and is a single point in each method on r²SCAN's structures. ", "fs": 67.6, "depth_Å": -1.67, "nearest_atom": "Cu", "distance_Å": 1.75, "r²SCAN_force_eV_per_Å": 14.2, "the_projectile's_kinetic_energy_eV": 45.26, "potential_energy_eV": {"r²SCAN": 3.9, "r²SCAN+rVV10": 3.71, "PBEsol": 3.61, "RPBE": 4.75}, "the_methods'_spread": "1.14 eV, which is 2% of the impact's energy"}, "starting_structure": {"about": "36 atoms at and beneath the first contact, relaxed in r²SCAN. All places are in Cartesian Å, with x and y from the aim, and z from the host's top. The line of flight crosses x = y = 0 at z = 2.00.", "cell": [[13.081, 5.035, 0.0], [-10.901, 8.811, 0.0], [0.0, 0.0, 22.2]], "atoms": ["Cu 1.46 1.22 0.00", "Cu 3.65 -0.04 0.00", "Cu 3.65 2.48 0.00", "Cu 1.47 -1.31 0.00", "Cu 1.47 3.74 0.00", "Cu -0.71 -0.04 0.00", "Cu 5.83 1.22 0.00", "Cu -0.72 2.47 0.00", "Cu 3.65 -2.56 0.00", "Cu 5.83 -1.30 0.00", "Cu 3.65 5.00 0.00", "Cu -0.72 -2.56 0.00", "Cu 5.83 3.73 0.00", "Cu 1.47 -3.82 0.00", "Cu -0.71 4.99 0.00", "Cu -2.90 1.22 0.00", "Cu 2.92 1.22 -2.08", "Cu 0.74 -0.04 -2.08", "Cu 2.92 -1.30 -2.08", "Cu 0.74 2.48 -2.08", "Cu 5.10 -0.04 -2.08", "Cu 2.92 3.74 -2.08", "Cu 5.11 2.48 -2.08", "Cu 0.74 -2.56 -2.08", "Cu -1.44 1.22 -2.08", "Cu 5.10 -2.56 -2.08", "Cu -1.44 -1.30 -2.08", "Cu 0.74 5.00 -2.08", "Cu 2.92 -3.82 -2.08", "Cu -1.44 3.74 -2.08", "Cu 2.20 -0.04 -4.16", "Cu 2.19 2.48 -4.15", "Cu 4.38 1.22 -4.15", "Cu 0.01 1.22 -4.16", "Cu 4.37 -1.30 -4.15", "Cu 0.01 -1.30 -4.15"]}, "run_times": ["r²SCAN relaxation in VASP (155 atoms): 2,697 s on 32 vCPUs (Intel Xeon).", "single points of a free atom or molecule in VASP, in several spin states (r²SCAN) (1 atoms): 32 s on 16 vCPUs (AMD EPYC).", "a leg of a r²SCAN trajectory in VASP, 4 runs (156 atoms): 4,434 to 12,471 s each on 32 vCPUs (AMD EPYC).", "single points in VASP (r²SCAN, r²SCAN+rVV10, PBEsol, RPBE), 2 runs (155 to 156 atoms): 812 to 1,386 s each on 32 vCPUs (AMD EPYC).", "single points of a free atom or molecule in VASP, in several spin states (r²SCAN, r²SCAN+rVV10, PBEsol, RPBE) (1 atoms): 54 s on 16 vCPUs (AMD EPYC).", "r²SCAN single point in VASP, with Bader's charges by critic2 (155 atoms): 992 s on 32 vCPUs (Intel Xeon)."]}